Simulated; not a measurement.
{"formula": "Ca3Fe2Ge7", "space_group": "Cmmm", "property": "electric field gradients and quadrupole couplings", "method": {"name": "r²SCAN", "program": "dft", "known_error": "In our tests on 74 crystals, none a known magnet or with a U, 83 quadrupole couplings lay typically 10% from the measured ones, but small ones can be far off, and in four salts with nearly degenerate d orbitals Fe's Mössbauer splittings were mostly 1.6 to 3 times too large."}, "notes": ["The gradients are for atoms at rest. Vzz is the tensor's principal value of largest size. A coupling is the size of eQVzz/h, for the isotope's tabulated quadrupole moment Q (Stone, IAEA, INDC(NDS)-0833, 2021). A site's number counts its element's sites in the structure's order.", "The gradients are those of the magnetic state, whose order, uneven filling of the orbitals or slight distortion can give a site a gradient or an asymmetry that the structure's symmetry forbids. Where it makes a site's atoms differ, the largest is given. An NQR line leaves out the hyperfine field of that order, which would split it.", "The remaining notes are on the crystal's structure and ground state.", "r²SCAN puts the magnetic metals Cr, Fe and Co too low in energy beside many of their compounds, so one that has been made can seem unstable, most of all where that element is among its competing phases.", "r²SCAN can give a metal moments that are too large, or that the real one lacks, and can choose the wrong order."], "caution": "Some of these results are doubtful; see the notes after them.", "values": {"sites": {"Ca1": {"Vzz_1e21_V_per_m2": 1.0, "asymmetry": 0.67, "Vzz_axis": "along c", "isotope": "43Ca", "quadrupole_coupling_size_MHz": 0.986, "highest_NQR_line_MHz": 0.201}, "Ca2": {"Vzz_1e21_V_per_m2": 0.72, "asymmetry": 0.55, "Vzz_axis": "along b", "isotope": "43Ca", "quadrupole_coupling_size_MHz": 0.709, "highest_NQR_line_MHz": 0.147}, "Fe": {"Vzz_1e21_V_per_m2": 2.38, "asymmetry": 0.53}, "Ge1": {"Vzz_1e21_V_per_m2": 8.58, "asymmetry": 0.67, "isotope": "73Ge", "quadrupole_coupling_size_MHz": 40.7, "highest_NQR_line_MHz": 6.53}, "Ge2": {"Vzz_1e21_V_per_m2": 9.74, "asymmetry": 0.08, "isotope": "73Ge", "quadrupole_coupling_size_MHz": 46.2, "highest_NQR_line_MHz": 7.69}, "Ge3": {"Vzz_1e21_V_per_m2": 19.3, "asymmetry": 0.38, "isotope": "73Ge", "quadrupole_coupling_size_MHz": 91.6, "highest_NQR_line_MHz": 15.1}, "Ge4": {"Vzz_1e21_V_per_m2": 14.8, "asymmetry": 0.49, "isotope": "73Ge", "quadrupole_coupling_size_MHz": 70.0, "highest_NQR_line_MHz": 11.4}}}, "structure": {"cell": {"a": 4.182, "b": 25.44, "c": 4.372}, "sites": [["Ca", "2a", 0, 0, 0], ["Ca", "4j", 0, 0.3158, 0.5], ["Fe", "4i", 0, 0.1269, 0], ["Ge", "2c", 0.5, 0, 0.5], ["Ge", "4i", 0, 0.2199, 0], ["Ge", "4i", 0, 0.4132, 0], ["Ge", "4j", 0, 0.0878, 0.5]], "relaxed_in": "r²SCAN", "starting_structure": "a calculated one from the Alexandria database"}, "ground_state": {"method": "r²SCAN", "program": "dft", "energy_above_hull_meV_per_atom": 144, "magnetic_order": "antiferromagnetic"}, "notes_on_the_results": {"notes": ["At Fe, Ge1, Ge2, Ge3 and Ge4, a coarser mesh of k-points may change the gradient by up to a quarter, or by 0.04 × 10²¹ V/m² where it is small."]}, "run_times": {"this_property": ["r²SCAN single point with electric field gradients, 2 runs (24 atoms, spin-polarised): 55 s (192 k-points) and 2.1 min (432 k-points) on 16 vCPUs (AMD EPYC)."]}}